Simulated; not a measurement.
{"formula": "Zr4Co3Ni", "space_group": "Pmm2", "property": "magnetic moments under pressure", "method": {"name": "r²SCAN, from cells of slightly less and more volume with the shape and atoms relaxed, at 0 K", "program": "dft", "known_error": "In our tests of r²SCAN on three strongly magnetic metals, the net moment's fall with pressure was within 12% of the measured one in two of them, but three times too small in YFe₂, and in 29 crystals whose d ln m/d ln V was 1 or more, another meta-GGA found no magnetic order in half, and typically differed by a factor of two in the rest."}, "notes": ["The remaining notes are on the crystal's structure and ground state.", "r²SCAN puts the magnetic metals Cr, Fe and Co too low in energy beside many of their compounds, so one that has been made can seem unstable, most of all where that element is among its competing phases.", "r²SCAN can give a metal moments that are too large, or that the real one lacks, and can choose the wrong order."], "caution": "The crystal's structure or ground state is in some doubt; see the notes after the results.", "structure": {"cell": {"a": 3.234, "b": 4.196, "c": 9.657}, "sites": [["Zr", "1a", 0, 0, 0], ["Zr", "1b", 0, 0.5, 0.2822], ["Zr", "1c", 0.5, 0, 0.5008], ["Zr", "1d", 0.5, 0.5, 0.776], ["Co", "1a", 0, 0, 0.7284], ["Co", "1b", 0, 0.5, 0.5534], ["Co", "1c", 0.5, 0, 0.2222], ["Ni", "1d", 0.5, 0.5, 0.0578]], "relaxed_in": "r²SCAN", "starting_structure": "a calculated one from the Alexandria database"}, "values": {"log_moment_slope_with_log_volume": 4.16, "hydrostatic_bulk_modulus_GPa": 129}, "ground_state": {"method": "r²SCAN", "program": "dft", "energy_above_hull_meV_per_atom": 78, "magnetic_order": "ferrimagnetic", "kind_of_order_is_decided_in_this_method": false}, "notes_on_the_results": {"notes": ["With 2% less and more volume (steps of 0.02 in ln V), and the shape and atoms relaxed, in the same magnetic order, the pressure changes by +2.68 and −2.48 GPa, which is a bulk modulus of 129 GPa. Each 1% of volume changes a by 0.49%, b by 0.37% and c by 0.14%.", "The integral of the spin density's size, which is 0.56 μB per atom, changes by −8.59% when squeezed and by +8.05% when stretched, so d ln m/d ln V is 4.16. The net moment changes by −0.031 and +0.029 μB per formula unit.", "The remaining notes are on the crystal's structure and ground state.", "The magnetic order is undecided, since the lowest states are too close to rank with confidence."]}, "run_times": {"this_property": ["r²SCAN relaxation in a fixed cell, 8 runs (8 atoms, 672 k-points, spin-polarised): from 40 s (2 steps) to 79 s (4 steps) on 16 vCPUs (AMD EPYC), summing to 7.3 min."]}}